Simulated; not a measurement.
{"formula": "Sr2Pt3AuAs4", "space_group": "P-4m2", "property": "plasma frequency and Fermi velocity", "method": {"name": "r²SCAN", "program": "The DFT code and BoltzTraP2 26.3.1", "known_error": "In our tests on 28 metals, its plasma frequencies missed the measured ones by 13% in the median and were mostly too high, most of all in the magnets Fe and FeSn, at 1.7 and 2.6 times the measured."}, "notes": ["BoltzTraP2 interpolated the bands from 252 irreducible k-points. The sums over the Fermi surface are at 300 K, without spin–orbit coupling. The plasma frequency is Drude's, unscreened. All electrons are taken to have one mean free path λ, which isn't calculated. Correlations that make electrons heavier are left out."], "structure": {"cell": {"a": 4.495, "c": 10.112}, "sites": [["Sr", "2g", 0, 0.5, 0.2512], ["Pt", "1a", 0, 0, 0], ["Pt", "2g", 0, 0.5, 0.6148], ["Au", "1b", 0.5, 0.5, 0], ["As", "1c", 0.5, 0.5, 0.5], ["As", "1d", 0, 0, 0.5], ["As", "2g", 0, 0.5, 0.8605]], "relaxed_in": "r²SCAN", "starting_structure": "a calculated one from the Alexandria database"}, "values": {"plasma_frequency_eV": 3.91, "rms_fermi_velocity_1e5_m_per_s": 6.7, "resistivity_times_mean_free_path_1e-16_ohm_m2": 22.6, "lowest_plasma_frequency_eV": 2.6, "highest_plasma_frequency_eV": 4.42, "resistivity_times_mean_free_path_along_best_axis_1e-16_ohm_m2": 18.1, "resistivity_times_mean_free_path_along_worst_axis_1e-16_ohm_m2": 45.5}, "ground_state": {"method": "r²SCAN", "program": "dft", "energy_above_hull_meV_per_atom": 107, "magnetic_order": "none"}, "notes_on_the_results": {"notes": ["The plasma frequency is 4.42 eV in the ab plane and 2.60 along c, with a root mean square of 3.91. On their own k-mesh, these sums have 0.27 states per eV and atom at the Fermi level.", "The resistivity times λ is 18.1 × 10⁻¹⁶ Ω m² in the ab plane and 45.5 along c, with a harmonic mean of 22.6."]}, "run_times": {"this_property": ["r²SCAN single point with band energies (10 atoms, 216 k-points, bands at 50 k-points): 30 s on 4 vCPUs (Intel Xeon).", "r²SCAN single point with band energies, 4 runs (10 atoms, 216 k-points): from 11 s (bands at 115 k-points) to 37 s (bands at 320 k-points) on 16 vCPUs (AMD EPYC), summing to 89 s.", "BoltzTraP2, band interpolation and Boltzmann transport, 3 runs (10 atoms, 5 bands): from 6 s (252 irreducible k-points) to 7 s (115 irreducible k-points) on 4 vCPUs (AMD EPYC), summing to 20 s.", "Together these used 27 vCPU-minutes."]}}